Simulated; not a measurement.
{"formula": "In2AlSbSe6", "space_group": "C2/c", "property": "band gap", "method": {"name": "HSE06, without phonons or spin–orbit coupling, but for the values that name the coupling", "program": "dft", "known_error": "In our tests on 150 semiconductors to which it gave 1 to 4 eV, HSE06 missed the measured gap by 0.3 eV on average, and was up to about 1 eV too narrow in ionic ones."}, "notes": ["HSE06's band edges were sought on its k-mesh, at points where the ground state's bands lie at or near their edges, and where its own levels pointed to a narrower gap. So a place that symmetry doesn't fix is usually taken from those bands, and is only rough.", "The change that spin–orbit coupling makes to the gap is from HSE06 made self-consistent with it.", "Coordinates of k are in the reciprocal axes of the conventional cell."], "values": {"band_gap_eV": 1.86, "gap_type": "indirect", "valence_top_at": "near k = (0, 0.4, 0)", "conduction_bottom_at": "near k = (0.2, 0, 0.01)", "least_direct_gap_eV": 1.91, "least_direct_gap_at": "Γ", "band_gap_with_spin_orbit_eV": 1.82, "least_direct_gap_with_spin_orbit_eV": 1.87}, "structure": {"cell": {"a": 13.635, "b": 13.638, "c": 7.007, "beta": 112.85}, "sites": [["In", "8f", 0.0867, 0.0935, 0.1236], ["Al", "4e", 0, 0.6721, 0.25], ["Sb", "4e", 0, 0.4201, 0.25], ["Se", "8f", 0.1235, 0.4399, 0.6858], ["Se", "8f", 0.1279, 0.0813, 0.5261], ["Se", "8f", 0.1307, 0.2669, 0.0631]], "relaxed_in": "r²SCAN+rVV10", "starting_structure": "a calculated one from the Alexandria database"}, "ground_state": {"method": "r²SCAN+rVV10", "program": "dft", "energy_above_hull_meV_per_atom": 85, "band_gap_eV": 1.44, "band_gap_with_spin_orbit_eV": 1.41, "magnetic_order": "none"}, "notes_on_the_results": {"notes": ["At their nearest, the two edges' k-points lie 0.21 Å⁻¹ apart."]}, "run_times": {"this_property": ["HSE06 single point with band energies (20 atoms, 24 k-points, bands at 5 k-points): 38 s on 32 vCPUs (AMD EPYC).", "HSE06 single point with band energies (20 atoms, 12 k-points, bands at 2 k-points): 41 s on 16 vCPUs (AMD EPYC).", "HSE06+SOC single point with band energies (20 atoms, 12 k-points, bands at 2 k-points): 2.8 min on 32 vCPUs (Intel Xeon).", "Together these used 2.0 vCPU-hours."]}}